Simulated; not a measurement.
{"subject": "Segregation of F as an interstitial to the coincidence interface of tetragonal MoSi2(110) with N-terminated wurtzite AlN(000-1)", "series": ["Guests as interstitials at the coincidence interface of tetragonal MoSi2(110) with N-terminated wurtzite AlN(000-1), in which the guest changes", "F as an interstitial at the interfaces of MoSi2 (C11b), in which the other material or the faces that meet changes"], "method": "Plane-wave PAW r²SCAN, at a cutoff of 570 eV, with no spin–orbit coupling, zero-point energy or entropy. The periodic cell has 153 sites and one guest for every 0.71 nm² of the interface, 9.0 Å from its images. Its size is fixed, and its second interface, whose atoms are held, is 15.7 Å away across the MoSi2. The learned potential PET-MAD proposed forms at the interface from 66 starts. r²SCAN relaxed 6 of those forms, mostly the likeliest to be lowest. The perfect crystal, in a cell of 81 sites, was searched likewise. Throughout, the perfect crystal included, the guest is an added atom. It may prefer another sort of site, which isn't compared here. A guest beside a vacancy wasn't tried, and a large one may lie lower there. Nor was it tried on the sites of the AlN or inside that, where it may lie lower. Relaxations ran to 0.015 eV/Å, looser than the program's default, on 6 k-points with a Gaussian smearing of 0.25 eV. Each energy is a single point on 30 k-points, at a smearing of 0.15 eV, with a search for lower electronic states, extrapolated to no smearing. In those the program solves a few k-points and interpolates to the rest, which isn't its default, and the search's trials take a coarser mesh. The other cells' meshes are about as dense. The other methods are such single points on r²SCAN's lowest structures, scaled to their own volume of MoSi2: PBEsol (510 eV, lengths × 0.9978) and RPBE (510 eV, lengths × 1.0101). Neighbours are an element's atoms up to 1.25 times as far as its nearest. A segregation energy is a form's energy less that of the guest's lowest form in the perfect crystal, so a negative one means that the interface binds it. The perfect crystal's lowest form was also relaxed in r²SCAN in a cell of 432 sites. That changes its lowest energy by -0.17 eV in r²SCAN, -0.16 eV in PBEsol and -0.16 eV in RPBE, and the segregation energies count from there. Whether the guest would dissolve or precipitate isn't tested.", "known_errors": "In our tests on 6 cases at interfaces, twice the area moved the lowest segregation energy by 0.04 eV on average (8% of the mean size, and at most 0.11 eV), and the change in the work of separation by 0.07 eV on average (8% of the mean size, and at most 0.18 eV). Harder searches on other potentials found a form over 0.05 eV lower, in the bulk or at the interface, in none of 20 random cases, and on the faces in 4 of 20. None of those tests had a compound wire or SiO2. An added guest in a conducting compound has many forms. In MoSi2 and WSi2 a defect's energy can converge slowly with the cell's size. So a weak binding's sign may differ at a lower coverage. ", "lab_check": "Too few measurements could be compared to pass or fail our segregation energies at interfaces. Against the only one, a loosely measured enthalpy at Al's interface with Al₂O₃, r²SCAN bound the guest too weakly, by 57% of the measured size.", "clean_interface": {"method": "r²SCAN", "surface_cells_of_wire_and_partner": [4, 9], "angle_between_their_shortest_lattice_vectors_deg": 0.1, "wire_strain_percent": 0, "partner_principal_strains_percent": [-2.8, -3.1], "wire_thickness_A": 15.7, "partner_thickness_A": 10.5, "wire_atoms_in_a_full_layer": 12, "wire_atoms_added_at_the_interface": 9, "wires_outer_layers": [{"atoms": 9, "spacing_from_the_partners_first_layer_A": 1.87}], "pairs_across_the_interface": {"Mo-Al": {"shortest_A": 3.15, "within_3.3_A": {"pairs_per_nm2": 9.9, "mean_A": 3.2}}, "Mo-N": {"shortest_A": 2.15, "within_2.7_A": {"pairs_per_nm2": 4.2, "mean_A": 2.19}}, "Si-Al": {"shortest_A": 2.7, "within_2.78_A": {"pairs_per_nm2": 2.8, "mean_A": 2.71}}, "Si-N": {"shortest_A": 1.78, "within_2.18_A": {"pairs_per_nm2": 8.5, "mean_A": 1.81}}}, "work_of_separation_J_m2": 4.96, "parted_face": "The faces keep the interface's own arrangement or number of atoms, so they aren't both perfect.", "work_of_adhesion_against_a_perfect_face_J_m2": 3.94, "work_of_parting_one_layer_within_the_wire_J_m2": 3.26, "found_by": "learned potentials' searches over translations and the number of the wire's formula units, with the lowest forms relaxed in r²SCAN. The orientation and termination were chosen, and the interface was kept sharp."}, "in_the_perfect_crystal": [{"form": "interstitial", "r²SCAN": {"nearest_site_of_the_clean_cell_A": 0.96, "guest_to_neighbours_A": {"Si": [1.57], "Mo": [1.97]}, "guest_Voronoi_volume_A3": 10.6, "largest_move_of_the_host_A": 0.62, "guest_Bader_charge_e": -0.98}}, {"form": "interstitial", "r²SCAN": {"nearest_site_of_the_clean_cell_A": 1.03, "guest_to_neighbours_A": {"Si": [1.68], "Mo": [2.13, 2.13]}, "guest_Voronoi_volume_A3": 10.2, "largest_move_of_the_host_A": 0.65, "guest_Bader_charge_e": -0.97, "above_the_lowest_eV": 0.08}}], "at_the_interface": [{"form": "interstitial, 1.1 Å from the plane", "such_places_per_nm2": 1.41, "r²SCAN": {"nearest_site_of_the_clean_cell_A": 1.4, "guest_to_neighbours_A": {"Si": [1.65]}, "guest_Voronoi_volume_A3": 14.4, "largest_move_of_the_host_A": 0.41, "guest_Bader_charge_e": -0.95, "segregation_energy_eV": -5.64}}, {"form": "interstitial, 1.1 Å from the plane", "such_places_per_nm2": 1.41, "r²SCAN": {"nearest_site_of_the_clean_cell_A": 1.42, "guest_to_neighbours_A": {"Si": [1.65]}, "guest_Voronoi_volume_A3": 14.3, "largest_move_of_the_host_A": 0.39, "guest_Bader_charge_e": -0.95, "segregation_energy_eV": -5.51}}, {"form": "interstitial, 1.1 Å from the plane", "such_places_per_nm2": 1.41, "r²SCAN": {"nearest_site_of_the_clean_cell_A": 1.67, "guest_to_neighbours_A": {"Si": [1.68]}, "guest_Voronoi_volume_A3": 13.8, "largest_move_of_the_host_A": 0.22, "guest_Bader_charge_e": -0.95, "segregation_energy_eV": -5.36}}, {"form": "interstitial, 1.1 Å from the plane", "such_places_per_nm2": 1.41, "r²SCAN": {"nearest_site_of_the_clean_cell_A": 1.68, "guest_to_neighbours_A": {"Si": [1.69]}, "guest_Voronoi_volume_A3": 13.5, "largest_move_of_the_host_A": 0.22, "guest_Bader_charge_e": -0.96, "segregation_energy_eV": -5.22}}, {"form": "interstitial, 0.9 Å from the plane", "such_places_per_nm2": 1.41, "r²SCAN": {"nearest_site_of_the_clean_cell_A": 1.91, "guest_to_neighbours_A": {"Si": [1.72], "N": [2.34, 2.59, 2.77]}, "guest_Voronoi_volume_A3": 13.2, "largest_move_of_the_host_A": 0.2, "guest_Bader_charge_e": -0.95, "segregation_energy_eV": -5.04}}, {"form": "interstitial, 0.9 Å from the plane", "such_places_per_nm2": 1.41, "r²SCAN": {"nearest_site_of_the_clean_cell_A": 1.93, "guest_to_neighbours_A": {"Si": [1.72], "N": [2.36, 2.61, 2.85]}, "guest_Voronoi_volume_A3": 13.2, "largest_move_of_the_host_A": 0.22, "guest_Bader_charge_e": -0.94, "segregation_energy_eV": -5.02}}], "lowest_form": {"segregation_energy_eV": {"r²SCAN": -5.64, "PBEsol": -5.57, "RPBE": -5.41}, "agreement": "The methods agree on the sign. In r²SCAN, PBEsol and RPBE the interface binds the guest. They span 0.23 eV, or 4% of the largest."}, "cohesion": {"method": "The cell is parted between its two materials by 13 Å of vacuum, with a dipole correction, and relaxed. The change in the work of separation is the guest's energy on the faces less that in its lowest form at the interface (Rice and Wang's measure), so a positive one strengthens it and a negative one embrittles it. This is ideal brittle parting, with no plasticity, and it matters only as far as the guest gathers there. r²SCAN relaxed 8 forms on the faces, all but one from the potential. The two materials stay joined at the cell's second interface.", "lab_check": "This sort missed its lab check, of the sign of a guest's effect on adhesion. With the guest in the lowest form that counted on either face, r²SCAN (in some cases r²SCAN+rVV10) had the right sign in 12 of 13 cases where it lowers a measured adhesion, and in 6 of 11 where it raises one (3 of 11 before we found values on oxides' faces unsound, and stopped counting them). With the guest kept on the wire's face those were 9 of 13 and 9 of 11. Most of the measurements are loose, and a bare face can be far more reactive than a real one.", "doubts": ["Some of these results are doubtful; see the notes after them."], "with_the_guest_on_the_face_of_the_wire": {"form": "added, 0.9 Å beyond the outermost plane of the face of MoSi2", "r²SCAN": {"guest_to_neighbours_A": {"Si": [1.62]}, "largest_move_of_the_host_A": 0.26, "guest_Bader_charge_e": -0.9, "change_in_work_function_eV": 0.28, "segregation_energy_eV": -6.63}, "change_in_work_of_separation_eV_per_guest": {"r²SCAN": -0.99, "PBEsol": -1.08, "RPBE": -1.24}, "at_this_coverage": {"r²SCAN": {"J_m2": -0.22, "percent_of_the_clean_work": -4.5}}, "agreement": "The methods agree on the sign. In r²SCAN, PBEsol and RPBE it lowers the work of this parting, which may not be the easiest. They span 0.25 eV, or 20% of the largest."}, "with_the_guest_on_the_face_of_the_other_material": {"form": "added, on an atom of Al that has come out through the N layer of the face of AlN", "r²SCAN": {"guest_to_neighbours_A": {"Al": [1.65]}, "largest_move_of_the_host_A": 1.32, "guest_Bader_charge_e": -0.88, "change_in_work_function_eV": 0.62, "segregation_energy_eV": -5.09}, "change_in_work_of_separation_eV_per_guest": {"r²SCAN": 0.55, "PBEsol": 0.55, "RPBE": 0.08}, "at_this_coverage": {"r²SCAN": {"J_m2": 0.12, "percent_of_the_clean_work": 2.5}}, "agreement": "The methods agree on the sign. In r²SCAN, PBEsol and RPBE it raises the work of this parting, which may not be the easiest. They span 0.47 eV, or 85% of the largest."}, "notes_on_the_results": {"doubts": ["A form on the faces that relaxed about 0.6 eV lower isn't counted, since in it the guest has sunk into the other material, or displaced one of its atoms.", "A form on the AlN that relaxed about 2.1 eV lower than the one given there isn't counted, since in it the guest has sunk into the other material, or displaced one of its atoms.", "In r²SCAN, PBEsol and RPBE, on the faces, the cell without the guest is magnetic, and the guest can change its moments.", "The clean MoSi2 parts more easily within itself, so this isn't where the joint would break, and its own atoms may also gain by staying on the other face.", "So its faces are metastable, and the value of a guest that disturbs them is unsure by up to about 1.1 eV."]}}, "structure": {"about": "The lowest form at the interface, relaxed in r²SCAN, in Å, from the guest outwards. The interface is normal to z.", "cell": [[9.035, 0.0, 0.0], [4.496, 7.837, 0.0], [1.153, 0.649, 26.192]], "atoms": "F 0.00 0.00 0.00; Si 1.25 -0.92 0.54; Si 0.19 0.01 -2.26; N 0.74 -0.73 2.21; Al -0.81 0.19 2.60; Si -1.37 2.40 0.21; N -0.86 1.94 1.92; Si -2.83 -0.56 0.20; Si -2.00 -1.41 -1.88; N -2.30 -0.70 1.94; Si 2.68 1.61 0.34; Si 0.24 2.53 -1.86; Mo -2.04 1.24 -2.10; Mo 0.17 -2.63 -2.13; Si 2.39 -1.32 -2.06; Mo 2.48 1.30 -2.11; N 2.17 1.91 2.03; Al 2.24 0.18 2.80; Mo 3.66 -0.68 0.06; Si -0.27 -3.70 0.25; Al 0.69 -2.49 2.77; Mo 2.15 -3.12 -0.05; Al 0.65 2.78 2.60; N -0.79 -3.33 1.97; Al -2.30 -2.45 2.58; N 3.72 -0.70 2.24; Mo -0.93 -0.69 -4.37; N 2.19 -3.32 2.18; Al -2.36 2.79 2.72; N -0.83 0.18 4.50; Si 1.36 0.63 -4.37; Al -3.81 0.18 2.72; Si -4.27 -0.06 -2.13; Si -0.91 1.91 -4.33; Si -1.99 3.76 -2.27; Si -2.10 -3.93 -2.03; Si 1.33 -2.00 -4.36; N 2.18 0.19 4.64; N 0.67 -2.45 4.63; Al 0.66 -0.70 5.23; Si -4.39 -3.00 0.29; N 0.66 2.78 4.50; Al 3.71 2.77 2.70; Si -3.17 0.61 -4.36; N -3.84 -3.31 1.96; Mo 5.14 1.75 -0.07; Si -0.94 -3.28 -4.34; Mo -4.34 -2.69 -2.12; Mo 1.33 3.23 -4.36; Al -0.84 1.91 5.20; N -2.33 -2.45 4.48; Mo 3.59 -0.69 -4.34; Al -2.32 -0.71 5.18; Si -3.19 -2.00 -4.31; Si 4.63 2.70 -2.24; N -2.34 2.78 4.60; N 5.20 1.90 2.15; Si 3.57 1.92 -4.36; Al 2.15 1.93 5.23; N -3.83 0.16 4.60; Al -0.84 -3.31 5.22; Al 3.69 -0.71 5.23; N 3.66 2.79 4.57; Al -5.36 -2.44 2.74; Al 2.18 -3.32 5.25; Si 0.20 -0.05 -6.60; Mo -2.05 1.28 -6.59; Si -2.03 -1.34 -6.62; Si 0.22 2.58 -6.60; Mo 0.22 -2.66 -6.60; Mo 2.47 1.26 -6.61; N 0.65 -0.70 7.12; Si 2.49 -1.34 -6.61; Al -3.83 -3.32 5.19; N -0.85 1.91 7.09; N -2.34 -0.71 7.05; N -5.34 -2.46 4.61; Al 5.19 1.91 5.20; N 2.14 1.92 7.10; Si -5.40 -3.30 -4.36; Al -0.86 0.17 7.75; N -0.84 -3.31 7.09; Si -4.32 -0.05 -6.60; Si -2.05 -3.97 -6.59; Mo 5.84 3.23 -4.36; N 3.66 -0.71 7.10; Al 2.16 0.17 7.76; N 2.16 -3.31 7.13; Al 0.65 -2.44 7.78; Al 0.64 2.78 7.76; Mo -4.30 -2.64 -6.60; Al -2.35 -2.44 7.71; Si 4.73 2.58 -6.63; Al -2.36 2.77 7.74; Al -3.86 0.17 7.66; N -3.85 -3.33 7.08; Mo -0.91 -0.69 -8.84; N 5.17 1.92 7.06; Al 3.66 2.78 7.71; Si 1.36 0.62 -8.87; Si -0.92 1.91 -8.85; Si 1.35 -2.01 -8.88; Si -3.16 0.61 -8.85; Si -0.89 -3.30 -8.87; Mo 1.35 3.23 -8.85; Mo 3.61 -0.70 -8.86; Si -3.17 -2.01 -8.87; N -0.89 0.18 9.63; Al -5.35 -2.45 7.75; Si 3.59 1.91 -8.87; N 2.15 0.19 9.64; N 0.63 -2.45 9.68; N 0.62 2.78 9.65; Si -6.56 -3.96 -6.62; N -2.36 -2.42 9.57; N -3.88 0.17 9.52; N -2.38 2.76 9.63; Al 0.64 -0.68 10.34; Al -2.42 -0.70 10.24; Al -0.88 1.91 10.35; N 3.66 2.78 9.56; Al 2.16 1.95 10.30; Al -0.91 -3.35 10.30; Si -5.40 -3.30 -8.87; Al 3.68 -0.68 10.28; Al 2.17 -3.33 10.34; Mo 5.86 3.22 -8.84; Si 0.23 -0.05 -11.12; N -5.36 -2.45 9.64; Mo -2.03 1.26 -11.05; Si -2.02 -1.35 -11.12; Mo 0.24 -2.65 -11.09; Si 0.24 2.58 -11.12; Mo 2.49 1.26 -11.12; Al -3.82 -3.31 10.30; Si 2.51 -1.34 -11.18; Al 5.13 1.87 10.22; Si -4.30 -0.05 -11.12; Si -2.03 -3.97 -11.16; Mo -4.28 -2.66 -11.12; Si 4.75 2.58 -11.12; Mo 0.26 -0.04 12.96; Si -1.97 -1.36 12.80; Si 2.48 -1.38 12.74; Si 0.28 -2.66 12.81; Si -1.96 1.27 12.91; Si 2.53 1.25 12.82; Si 0.21 2.53 12.90; Si -6.54 -3.96 -11.12; Mo 2.51 3.86 12.84; Mo 4.80 -0.04 12.81; Si -4.24 -2.66 12.82; Si 4.78 2.58 12.80; Mo 7.04 3.86 12.95"}, "run_times": ["relaxations with the learned potential PET-MAD, which propose the guest's sites, 4 runs (81 to 153 atoms): 161 to 477 s each on 16 vCPUs (AMD EPYC).", "r²SCAN relaxation, 32 runs (81 to 154 atoms): 83 to 1,050 s each on 8 vCPUs (AMD EPYC, AMD EPYC 9755, Intel Xeon).", "r²SCAN single point, with a search for lower electronic states, in the DFT code, 5 runs (81 to 82 atoms): 350 to 1,269 s each on 8 vCPUs (AMD EPYC, Intel Xeon).", "PBEsol stresses of the perfect crystal, for its lattice, in the DFT code (3 atoms): 20 s on 16 vCPUs (AMD EPYC).", "PBEsol single point, with a search for lower electronic states, in the DFT code, 4 runs (81 to 82 atoms): 134 to 253 s each on 8 vCPUs (AMD EPYC).", "RPBE stresses of the perfect crystal, for its lattice, in the DFT code (3 atoms): 19 s on 16 vCPUs (AMD EPYC).", "RPBE single point, with a search for lower electronic states, in the DFT code, 4 runs (81 to 82 atoms): 151 to 245 s each on 8 vCPUs (AMD EPYC).", "r²SCAN single point, with a search for lower electronic states, in the DFT code, 7 runs (153 to 154 atoms): 491 to 1,200 s each on 16 vCPUs (AMD EPYC, Intel Xeon).", "PBEsol single point, with a search for lower electronic states, in the DFT code, 8 runs (153 to 433 atoms): 21 to 77 s each on one H100.", "RPBE single point, with a search for lower electronic states, in the DFT code, 8 runs (153 to 433 atoms): 23 to 73 s each on one H100.", "r²SCAN relaxation, 8 runs (153 to 433 atoms): 33 to 93 s each on one H100.", "r²SCAN relaxation, 5 runs (154 atoms): 1,261 to 3,224 s each on 16 vCPUs (AMD EPYC, Intel Xeon).", "r²SCAN single point, with a search for lower electronic states, in the DFT code, 7 runs (153 to 433 atoms): 63 to 247 s each on one H100.", "rev-vdW-DF2 stresses of the perfect crystal, for its lattice, in the DFT code (3 atoms): 36 s on 16 vCPUs (Intel Xeon).", "rev-vdW-DF2 single point, with a search for lower electronic states, in the DFT code, 2 runs (81 to 82 atoms): 183 to 249 s each on 8 vCPUs (AMD EPYC, Intel Xeon).", "rev-vdW-DF2 single point, with a search for lower electronic states, in the DFT code, 2 runs (432 to 433 atoms): 29 to 45 s each on one H100."]}